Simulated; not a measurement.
{"formula": "BaThBr6", "space_group": "Pmma", "property": "effective masses", "method": {"name": "r²SCAN+rVV10 without spin–orbit coupling or phonons, as the bare bands' conductivity masses, averaged over each edge's carriers at 300 K", "program": "The DFT code and BoltzTraP2 26.3.1"}, "notes": ["The layers lie in the ab plane.", "A carrier's mass is the harmonic mean over directions.", "The distance to the next band is the least at one k-point, among the states within 0.1 eV of the edge.", "A density-of-states mass gives the effective density of states at 300 K, and can lie under the conductivity mass where a band isn't parabolic.", "In reality an actinide's 5f bands are much changed by spin–orbit coupling and by correlation, which are left out, so the figures for any edge that is made of them are only a rough guide.", "Coordinates of k are in the reciprocal axes of the conventional cell.", "The remaining notes are on the crystal's structure and ground state.", "The gap of a halide in r²SCAN+rVV10 is typically 25 to 35% too narrow, by our tests.", "With spin–orbit coupling a gap in r²SCAN+rVV10 is usually too narrow, so it needn't be nearer the real one than the gap without."], "caution": "Some of these results are doubtful; see the notes after them.", "structure": {"cell": {"a": 9.434, "b": 4.545, "c": 11.584}, "sites": [["Ba", "2e", 0.25, 0, 0.2472], ["Th", "2f", 0.25, 0.5, 0.7682], ["Br", "2e", 0.25, 0, 0.5899], ["Br", "2f", 0.25, 0.5, 0.0405], ["Br", "4i", 0.0717, 0, 0.8622], ["Br", "4j", 0.0366, 0.5, 0.3497]], "relaxed_in": "r²SCAN+rVV10", "starting_structure": "a calculated one from the Materials Project"}, "values": {"electron_mass_mₑ": 13, "electron_masses_by_direction_mₑ": {"along a": 12, "along c": 13, "along b": 18}, "electron_mass_within_layers_mₑ": 14, "electron_density_of_states_mass_mₑ": 8.1, "effective_density_of_conduction_states_at_300_K_per_cm3": 5.8e+20, "conduction_bottom_at": "zone-boundary point k = (0, 0.5, 0)", "distance_to_the_next_conduction_band_eV": 0.0, "hole_mass_mₑ": 3.9, "hole_masses_by_direction_mₑ": {"along b": 2.2, "along a": 5.7, "along c": 7.6}, "hole_mass_within_layers_mₑ": 3.2, "hole_density_of_states_mass_mₑ": 4.2, "effective_density_of_valence_states_at_300_K_per_cm3": 2.2e+20, "valence_top_at": "zone-boundary point k = (0, 0, 0.5)", "distance_to_the_next_valence_band_eV": 0.0}, "ground_state": {"method": "r²SCAN+rVV10", "program": "dft", "energy_above_hull_meV_per_atom": 45, "magnetic_order": "none"}, "notes_on_the_results": {"notes": ["HSE06 puts the conduction bottom at Γ, so the electrons' masses may differ from these.", "With spin–orbit coupling the valence top is at Γ, so the holes' masses may differ from these."], "on_the_method": {"known_error": "We have no test on bands as narrow as its electrons' and holes', whose masses depend strongly on the functional, and whose real carriers often hop as small polarons."}}, "run_times": {"this_property": ["r²SCAN+rVV10 single point with band energies, 5 runs (16 atoms, 20 k-points): from 8 s (bands at 30 k-points) to 37 s (bands at 320 k-points) on 16 vCPUs (AMD EPYC), summing to 2.0 min.", "r²SCAN+rVV10 single point with band energies (16 atoms, 20 k-points, bands at 7 k-points): 13 s on 4 vCPUs (AMD EPYC).", "BoltzTraP2, band interpolation and Boltzmann transport (16 atoms, 20 bands, 329 irreducible k-points): 21 s on 4 vCPUs (AMD EPYC).", "Together these used 35 vCPU-minutes."]}}